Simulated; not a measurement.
{"formula": "ZnGa2TeS3", "space_group": "P1", "property": "elastic stiffness", "method": {"name": "r²SCAN, from the stresses under strains of about 1% with the atoms relaxed, at 0 K", "program": "dft", "known_error": "In our tests of r²SCAN on semiconductors and insulators without moments, the bulk modulus was typically 6% from the measured one (167 crystals), and the shear modulus 4%, mostly too high (57)."}, "notes": ["The constants are the independent ones, in Voigt's notation, with x along a and y in the plane of a and b.", "The first three moduli are a polycrystal's, as Hill's means of Reuss's and Voigt's bounds, and they give the sound speeds and the Debye temperature. The hydrostatic bulk modulus is a single crystal's, in the limit of zero pressure. The minimum conductivity is Cahill's estimate of what vibrations alone would carry in the same solid fully disordered, at high temperature, and isn't the crystal's.", "An elastically stable crystal can still have unstable vibrations.", "The values leave out spin–orbit coupling.", "The remaining notes are on the crystal's structure and ground state.", "The gap in r²SCAN is typically 20 to 30% too narrow, by our tests."], "structure": {"cell": {"a": 5.481, "b": 5.557, "c": 6.489, "alpha": 112.6, "beta": 112.85, "gamma": 92.03}, "sites": [["Zn", "1a", 0, 0, 0], ["Ga", "1a", 0.5234, 0.4839, 0.0059], ["Ga", "1a", 0.7853, 0.2654, 0.5238], ["Te", "1a", 0.3832, 0.8587, 0.2974], ["S", "1a", 0.1449, 0.1357, 0.7565], ["S", "1a", 0.6459, 0.6112, 0.7554], ["S", "1a", 0.8855, 0.3678, 0.2513]], "relaxed_in": "r²SCAN", "starting_structure": "a calculated one from the Open Quantum Materials Database"}, "values": {"bulk_modulus_GPa": 47.5, "shear_modulus_GPa": 28.0, "young_modulus_GPa": 70.1, "poisson_ratio": 0.25, "elastically_stable": true, "elastic_constants_GPa": {"C11": 69.0, "C12": 34.7, "C13": 37.7, "C22": 69.0, "C23": 37.7, "C33": 75.0, "C44": 40.8, "C55": 40.0, "C66": 39.1, "C14": 1.9, "C15": -6.4, "C16": 3.9, "C24": -7.8, "C25": 0.1, "C26": 3.9, "C34": -7.2, "C35": -6.6, "C36": -0.4, "C45": -2.5, "C46": 1.2, "C56": 2.7}, "density_g_per_cm3": 4.34, "hydrostatic_bulk_modulus_GPa": 46.8, "bulk_modulus_bounds_GPa": [46.8, 48.1], "shear_modulus_bounds_GPa": [25.1, 30.8], "universal_anisotropy_index": 1.2, "bulk_over_shear_modulus": 1.7, "young_moduli_along_x_y_z_GPa": [43.4, 43.6, 46.2], "linear_compressibilities_along_x_y_z_per_TPa": [7.53, 7.74, 6.1], "longitudinal_sound_speed_km_per_s": 4.42, "transverse_sound_speed_km_per_s": 2.54, "mean_sound_speed_km_per_s": 2.82, "debye_temperature_K": 293, "minimum_lattice_thermal_conductivity_W_per_m_K": 0.65}, "ground_state": {"method": "r²SCAN", "program": "dft", "energy_above_hull_meV_per_atom": 31, "magnetic_order": "none"}, "run_times": {"this_property": ["r²SCAN relaxation in a fixed cell for the elastic constants, 13 runs (7 atoms, 150 k-points): from 10 s (3 steps) to 24 s (5 steps) on 16 vCPUs (AMD EPYC), summing to 3.8 min."]}}